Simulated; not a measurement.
{"formula": "C7H3Br2NO", "space_group": "P-1", "property": "electric field gradients and quadrupole couplings", "method": {"name": "r²SCAN+rVV10", "program": "dft", "known_error": "In our tests on 74 crystals, 83 quadrupole couplings of various elements lay typically 10% from the measured ones, and within 25% four times in five, though small ones can be far off."}, "notes": ["The gradients are for atoms at rest. Vzz is the tensor's principal value of largest size. A coupling is the size of eQVzz/h, for the isotope's tabulated quadrupole moment Q (Stone, IAEA, INDC(NDS)-0833, 2021). A site's number counts its element's sites in the structure's order.", "Our tests had no ²H, and no ¹⁴N in a molecule. Where water or a CH₃, NH₃ or NH₄ group turns, a measured coupling is an average, and can be far smaller.", "The remaining notes are on the crystal's structure and ground state.", "In a crystal of molecules, the gap in r²SCAN+rVV10 was typically 35 to 45% narrower than by G₀W₀ in our tests."], "caution": "Some of these results are doubtful; see the notes after them.", "values": {"sites": {"C1": {"Vzz_1e21_V_per_m2": 2.83, "asymmetry": 0.42}, "C2": {"Vzz_1e21_V_per_m2": -3.79, "asymmetry": 0.13}, "C3": {"Vzz_1e21_V_per_m2": 2.91, "asymmetry": 0.84}, "C4": {"Vzz_1e21_V_per_m2": -1.53, "asymmetry": 0.27}, "C5": {"Vzz_1e21_V_per_m2": 2.96, "asymmetry": 0.74}, "C6": {"Vzz_1e21_V_per_m2": -2.67, "asymmetry": 0.04}, "C7": {"Vzz_1e21_V_per_m2": 2.7, "asymmetry": 0.33}, "C8": {"Vzz_1e21_V_per_m2": -2.65, "asymmetry": 0.07}, "C9": {"Vzz_1e21_V_per_m2": 2.75, "asymmetry": 0.36}, "C10": {"Vzz_1e21_V_per_m2": 2.93, "asymmetry": 0.75}, "C11": {"Vzz_1e21_V_per_m2": 2.97, "asymmetry": 0.81}, "C12": {"Vzz_1e21_V_per_m2": -1.53, "asymmetry": 0.27}, "C13": {"Vzz_1e21_V_per_m2": 2.84, "asymmetry": 0.4}, "C14": {"Vzz_1e21_V_per_m2": -3.79, "asymmetry": 0.13}, "H1": {"Vzz_1e21_V_per_m2": 2.72, "asymmetry": 0.07, "isotope": "2H", "quadrupole_coupling_size_MHz": 0.188, "highest_NQR_line_MHz": 0.144}, "H2": {"Vzz_1e21_V_per_m2": 3.62, "asymmetry": 0.13, "isotope": "2H", "quadrupole_coupling_size_MHz": 0.25, "highest_NQR_line_MHz": 0.195}, "H3": {"Vzz_1e21_V_per_m2": 2.78, "asymmetry": 0.07, "isotope": "2H", "quadrupole_coupling_size_MHz": 0.192, "highest_NQR_line_MHz": 0.148}, "H4": {"Vzz_1e21_V_per_m2": 2.78, "asymmetry": 0.07, "isotope": "2H", "quadrupole_coupling_size_MHz": 0.192, "highest_NQR_line_MHz": 0.148}, "H5": {"Vzz_1e21_V_per_m2": 3.62, "asymmetry": 0.13, "isotope": "2H", "quadrupole_coupling_size_MHz": 0.25, "highest_NQR_line_MHz": 0.196}, "H6": {"Vzz_1e21_V_per_m2": 2.75, "asymmetry": 0.07, "isotope": "2H", "quadrupole_coupling_size_MHz": 0.19, "highest_NQR_line_MHz": 0.146}, "O1": {"Vzz_1e21_V_per_m2": 14.9, "asymmetry": 0.61, "isotope": "17O", "quadrupole_coupling_size_MHz": 9.25, "highest_NQR_line_MHz": 2.61}, "O2": {"Vzz_1e21_V_per_m2": 14.9, "asymmetry": 0.63, "isotope": "17O", "quadrupole_coupling_size_MHz": 9.25, "highest_NQR_line_MHz": 2.6}, "N1": {"Vzz_1e21_V_per_m2": -7.4, "asymmetry": 0.19, "isotope": "14N", "quadrupole_coupling_size_MHz": 3.66, "highest_NQR_line_MHz": 2.92}, "N2": {"Vzz_1e21_V_per_m2": -7.45, "asymmetry": 0.19, "isotope": "14N", "quadrupole_coupling_size_MHz": 3.68, "highest_NQR_line_MHz": 2.94}, "Br1": {"Vzz_1e21_V_per_m2": 77.8, "asymmetry": 0.08, "Vzz_axis": "towards a neighbouring C", "isotope": "79Br", "quadrupole_coupling_size_MHz": 581, "highest_NQR_line_MHz": 291}, "Br2": {"Vzz_1e21_V_per_m2": 77.1, "asymmetry": 0.03, "Vzz_axis": "towards a neighbouring C", "isotope": "79Br", "quadrupole_coupling_size_MHz": 575, "highest_NQR_line_MHz": 288}, "Br3": {"Vzz_1e21_V_per_m2": 77.4, "asymmetry": 0.1, "Vzz_axis": "towards a neighbouring C", "isotope": "79Br", "quadrupole_coupling_size_MHz": 578, "highest_NQR_line_MHz": 289}, "Br4": {"Vzz_1e21_V_per_m2": 76.8, "asymmetry": 0.03, "Vzz_axis": "towards a neighbouring C", "isotope": "79Br", "quadrupole_coupling_size_MHz": 573, "highest_NQR_line_MHz": 287}}}, "structure": {"cell": {"a": 8.075, "b": 9.014, "c": 11.551, "alpha": 95.13, "beta": 108.1, "gamma": 106.93}, "sites": [["C", "2i", 0.1205, 0.2348, 0.4469], ["C", "2i", 0.1239, 0.4159, 0.62], ["C", "2i", 0.1595, 0.1043, 0.4073], ["C", "2i", 0.1648, 0.2846, 0.5745], ["C", "2i", 0.2327, 0.6222, 0.0715], ["C", "2i", 0.2426, 0.0208, 0.4907], ["C", "2i", 0.247, 0.2038, 0.6606], ["C", "2i", 0.2635, 0.4905, 0.0193], ["C", "2i", 0.2611, 0.6566, 0.1964], ["C", "2i", 0.2842, 0.0738, 0.6177], ["C", "2i", 0.3306, 0.3968, 0.0997], ["C", "2i", 0.3288, 0.5603, 0.2736], ["C", "2i", 0.3655, 0.4302, 0.2255], ["C", "2i", 0.3673, 0.601, 0.4028], ["H", "2i", 0.0544, 0.2969, 0.3812], ["H", "2i", 0.1832, 0.5213, 0.8507], ["H", "2i", 0.2344, 0.7575, 0.2347], ["H", "2i", 0.2793, 0.2424, 0.7589], ["H", "2i", 0.3279, 0.8435, 0.5116], ["H", "2i", 0.4212, 0.3585, 0.2866], ["O", "2i", 0.2303, 0.4489, 0.8987], ["O", "2i", 0.2762, 0.8958, 0.4458], ["N", "2i", 0.0923, 0.5206, 0.6632], ["N", "2i", 0.4003, 0.6404, 0.508], ["Br", "2i", 0.0964, 0.0307, 0.2357], ["Br", "2i", 0.1502, 0.7547, 0.9655], ["Br", "2i", 0.3666, 0.2158, 0.0306], ["Br", "2i", 0.3891, 0.9585, 0.731]], "relaxed_in": "r²SCAN+rVV10", "starting_structure": "a measured one from the Crystallography Open Database"}, "ground_state": {"method": "r²SCAN+rVV10", "program": "dft", "energy_above_hull_meV_per_atom": 332, "magnetic_order": "none"}, "notes_on_the_results": {"notes": ["By Löwdin's projections, Br1's p orbital along the axis of Vzz holds 1.18 electrons, and the two across it 1.94 each on average; Br2's p orbital along the axis of Vzz holds 1.18 electrons, and the two across it 1.93 each on average; Br3's p orbital along the axis of Vzz holds 1.18 electrons, and the two across it 1.94 each on average. These counts move charge from anions to cations, so they compare only between sites with like neighbours, and to about 0.03 electron. In our tests such counts followed large changes of a gradient, but not always those of about 10%.", "Where the asymmetry is near 1, Vzz's sign and axis say little."]}, "run_times": {"this_property": ["r²SCAN+rVV10 single point with electric field gradients (56 atoms, 60 k-points): 27 s on 16 vCPUs (AMD EPYC).", "r²SCAN+rVV10 single point (56 atoms, 60 k-points): 41 s on 16 vCPUs (AMD EPYC).", "Together these used 18 vCPU-minutes."]}}